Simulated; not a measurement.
{"formula": "Hf", "space_group": "P6_3/mmc", "property": "dilute substitutional solute", "of": {"solute": "P"}, "method": {"name": "r²SCAN supercell, relaxed in a fixed cell and corrected for its strain", "program": "dft", "known_error": "In pure non-magnetic metals, plain r²SCAN missed 22 measured heats of solution by 0.13 eV on average and up to 0.5, 32 changes of volume by 0.6 Å³ and up to 3.8, with transition metals' the worst, and 18 bindings with a vacancy by 0.07 eV and up to 0.2, and all three heats at saturation were 0.3 to 0.7 eV too high."}, "notes": ["One atom of P took the place of one of Hf in a supercell of 48 atoms that repeats every 10.1 Å, and the atoms were relaxed in the fixed cell.", "No site between the atoms was calculated. Each relaxation kept its starting symmetry, so a lower form with less would have been missed. Zero-point motion and the entropy of vibrations are left out.", "The values leave out spin–orbit coupling."], "caution": "Some of these results are doubtful; see the notes after them.", "structure": {"cell": {"a": 3.198, "c": 5.047}, "sites": [["Hf", "2c", "1/3", "2/3", 0.25]], "relaxed_in": "r²SCAN", "starting_structure": "a measured one from the Crystallography Open Database"}, "values": {"replaces": "Hf", "heat_of_solution_from_its_element_eV": -0.6, "heat_of_solution_at_saturation_eV": 2.84, "change_of_volume_Å3_per_solute_atom": -13.7}, "ground_state": {"method": "r²SCAN", "program": "dft", "energy_above_hull_meV_per_atom": 0, "magnetic_order": "none"}, "notes_on_the_results": {"notes": ["Its heat of solution is −0.60 eV, counted from black P (space group Cmce; measured enthalpies start from red P or else from white P, which lies higher), so dissolving it gives off heat. At saturation the heat is 2.84 eV, with a chemical potential, counted from the element at 0 K, of −3.44 eV for P, in equilibrium with solid Hf₃P from the Materials Project. The higher that is, the less dissolves.", "Relaxing moves the nearest atoms: 12 Hf by 0.07 Å inwards on average. By the cell's stress and the host's bulk modulus, each atom of P would shrink the crystal by 13.7 Å³, or 61% of a mean atom's volume. For the fixed cell's strain, 0.04 eV has been taken off its energy there. For so large a misfit, larger cells changed the heats by up to 0.2 eV in our tests. No moment was put on the solute.", "The remaining notes are on the crystal's structure and ground state.", "Learned potentials relaxed some other structures of this formula and put them higher, and DFT didn't calculate them, so one may still be lower."]}, "run_times": {"this_property": ["Choice of a supercell: 3 s on 16 vCPUs (Intel Xeon).", "r²SCAN single point, 3 runs (2 atoms, 3,888 k-points): 6 to 7 s each on 4 vCPUs (AMD EPYC), summing to 20 s.", "r²SCAN single point (48 atoms, 162 k-points): 2.8 min on 16 vCPUs (AMD EPYC).", "r²SCAN relaxation in a fixed cell, 2 runs (48 atoms, 3×3×3 k-mesh): 91 s (4 steps) and 97 s (6 steps) on 16 vCPUs (AMD EPYC).", "Together these used 98 vCPU-minutes.", "Its runs, timed or not, include those on the perfect crystal, but not any shared ones behind its elements' energies and its competing phases."]}}